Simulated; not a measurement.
{"formula": "Y2SiO4Se", "space_group": "Pbcm", "property": "large polarons", "method": {"name": "r²SCAN, by Fröhlich's model and Feynman's solution of it, from the band masses, the Born charges and the vibrations at Γ", "program": "dft", "known_error": "In our tests on six simple semiconductors and halides, the electrons' coupling lay within 20% of the value that follows from measurements in five (listed by Devreese, arXiv:cond-mat/0004497) and was half of it in CuCl (whose measured phonon we took from memory), and holes, edges of d or f bands and compounds of Pb, Bi or Po weren't tested."}, "notes": ["Spin–orbit coupling is left out. Where an edge is made of the levels of Se, other than s levels, it can change that carrier's mass severalfold, and the other values change with the mass.", "Masses are in electron masses, at the polar phonons' energy from each band edge, and α is the Fröhlich coupling. The model leaves out short-range forces, which can trap a carrier whatever its α.", "Here k is in the reciprocal vectors of the cell that is given.", "The remaining notes are on the crystal's structure and ground state.", "The gap in r²SCAN is typically 20 to 30% too narrow, by our tests."], "structure": {"cell": {"a": 6.01, "b": 6.942, "c": 10.796}, "sites": [["Y", "4c", 0.1082, 0.25, 0], ["Y", "4d", 0.3688, 0.5292, 0.25], ["Si", "4c", 0.6128, 0.25, 0], ["O", "8e", 0.2244, 0.5693, 0.0315], ["O", "8e", 0.4467, 0.2396, 0.6201], ["Se", "4d", 0.0751, 0.8738, 0.25]], "relaxed_in": "r²SCAN", "starting_structure": "a calculated one from the Open Quantum Materials Database"}, "values": {"electron_frohlich_coupling": 4.14, "electron_polaron_binding_meV": 195, "electron_polaron_mass_m_e": 5.4, "hole_frohlich_coupling": 4.3, "hole_polaron_binding_meV": 208, "hole_polaron_mass_m_e": null, "mean_longitudinal_polar_phonon_meV": 45}, "ground_state": {"method": "r²SCAN", "program": "dft", "energy_above_hull_meV_per_atom": 0, "magnetic_order": "none"}, "notes_on_the_results": {"notes": ["ε∞ is 4.77 and ε₀ is 19.0, and 1/ε∞ − 1/ε₀, as a mean over directions, is 0.156. The longitudinal polar modes that screen most lie between 18 and 120 meV. One mean stands for them only roughly.", "Electrons, at the zone-boundary point k = (0.5, 0, 0): the conductivity mass is 1.6, and α uses ⟨√m⟩² = 2.0. Summed over the polar modes, α is 4.14, and with a mean phonon of 44 meV the length √(ħ/2mω) is 6.5 Å. The polaron is bound by 195 meV, and its mass is 5.4. With the band's anisotropy, the coupling adds to the polaron's mass, to first order, as α = 4.99 would in a round band. By direction and band, the masses run from about 0.83 to 5.3 or more, so one mass stands for them only roughly. Another valley at Γ, 0.07 eV further from the gap, is left out.", "Holes, at Γ: the conductivity mass is 0.95, and α uses ⟨√m⟩² = 2.2. Summed over the polar modes, α is 4.30, and with a mean phonon of 46 meV the length √(ħ/2mω) is 6.1 Å. The polaron is bound by 208 meV, and its mass is 7.3. With the band's anisotropy, the coupling adds to the polaron's mass, to first order, as α = 7.80 would in a round band. By direction and band, the masses run from about 0.33 to 15 or more, so one mass stands for them only roughly. The polaron's mass counts as no value, since at so strong a coupling it rises steeply with any error in α, and the carrier may trap itself.", "Each band within 0.12 eV of an edge is calculated out to 0.4 Å⁻¹ from it, and interpolated smoothly between the calculated directions. The conductivity mass is from the carriers' mean squared speed in those bands, by Boltzmann's weights. Their kT is set to two fifths of the phonons' energy, so that a parabolic band's current would be carried at that energy.", "For the coupling and the range of masses, a band is taken as a parabola in each direction, which understates α and the polaron's mass where it flattens further out. Where it doesn't reach the phonons' energy, the parabola is fitted where it comes nearest to that, and is rough. In the coupling, a split-off band counts by its Boltzmann factor at 300 K, or is left out if it's over 0.04 eV away and flat in some direction. A polaron's mass is the conductivity mass times the factor that Feynman's whole solution gives for the ellipsoid that best fits its band."]}, "run_times": {"this_property": ["r²SCAN DFPT Γ-point phonons, permittivity and Born charges with their ground state (32 atoms, 24 k-points, further k-points of its own for the field's response): 3.0 min on 16 vCPUs (Intel Xeon).", "r²SCAN single point with band energies, 2 runs (32 atoms, 24 k-points, bands at 56 k-points): 17 to 35 s each on 16 vCPUs (Intel Xeon).", "r²SCAN single point with band energies, 2 runs (32 atoms, 24 k-points, bands at 4 k-points): 23 s each on 4 vCPUs (Intel Xeon).", "Together these used 64 vCPU-minutes."]}}